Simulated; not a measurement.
{"formula": "ZrTiBr6", "space_group": "P-1", "property": "magnetocrystalline anisotropy and orbital moments", "method": {"name": "r²SCAN with spin–orbit coupling, in the projected form, by second variation, without the spins' canting", "program": "dft", "known_error": "Our tests hardly cover such a crystal, and so don't give its error. r²SCAN has no unique form for spins that can tilt. On 60 random magnets with small cells, in the DFT code but with older PAW data and coarser k-meshes, the spin–orbit part in its multicollinear form, which we trust less, differed from the projected form's by a median of 21%, and had the other sign for 6."}, "notes": ["The remaining notes are on the crystal's structure and ground state.", "The crystal's structure is within 0.1 Å of space group C2/m.", "In our tests on five chlorides and bromides, the gap in r²SCAN with a U was up to 1.5 eV too narrow.", "r²SCAN+U+rVV10 can choose the wrong magnetic order, or give one to a crystal that really has none.", "With a U, an order of the d orbitals can distort a crystal far more than it really does."], "caution": "Some of these results are doubtful; see the notes after them.", "values": {"anisotropy_constant_MJ_per_m3": 0.055, "anisotropy_energy_meV_per_magnetic_atom": 0.084, "easy_axis": "[−0.93 1 0.92]", "hard_axis": "[1 −0.34 0.34]", "direction_is_clear_of_the_known_error": null, "orbital_moments_μB": {"spins along [−0.93 1 0.92]": {"Ti2": -0.025, "Ti1": -0.025}, "spins along [1 0.90 −0.98]": {"Ti2": -0.01, "Ti1": -0.01}}}, "structure": {"cell": {"a": 6.633, "b": 9.222, "c": 9.238, "alpha": 76.96, "beta": 68.97, "gamma": 68.97}, "sites": [["Zr", "2i", 0.2446, 0.7516, 0.7486], ["Ti", "1a", 0, 0, 0], ["Ti", "1h", 0.5, 0.5, 0.5], ["Br", "2i", 0.0344, 0.9661, 0.2873], ["Br", "2i", 0.0356, 0.2849, 0.9671], ["Br", "2i", 0.0514, 0.6267, 0.6269], ["Br", "2i", 0.4436, 0.874, 0.8722], ["Br", "2i", 0.4689, 0.2138, 0.5337], ["Br", "2i", 0.4702, 0.5323, 0.214]], "relaxed_in": "r²SCAN+U+rVV10 (U = 1.4 eV on Ti)", "starting_structure": "a calculated one from the Open Quantum Materials Database"}, "ground_state": {"method": "r²SCAN+U+rVV10", "program": "dft", "energy_above_hull_meV_per_atom": 0, "magnetic_order": "ferrimagnetic"}, "notes_on_the_results": {"notes": ["In the calculated order, spins are opposed in all of the Ti1–Ti2 pairs at 6.42 Å and in all at 6.63 Å. An element's sites are numbered as they come in the structure. The real crystal's pattern can be another.", "These values may be far off, even in sign, since it is an insulator whose Ti has 1 of one spin's d orbitals, and none of the other's, over 80% full.", "Spin–orbit coupling is added to the collinear state by second variation. In r²SCAN the spin moments within atomic spheres are Ti2 1.32, Ti1 −1.32 μB. This calculation leaves out the U, so its moments and gap differ from the ground state's. Without spin–orbit coupling, and on a rough k-mesh, the gap is about 0.5 eV.", "The easiest direction comes out as [−0.93 1 0.92]. Spins along [1 0.90 −0.98] cost 0.084 meV per magnetic atom more, and along [1 −0.34 0.34], the hardest, 0.152. The barrier between the first two is K = 0.055 MJ/m³. In our tests on insulators semilocal functionals have missed by as much as this K, so which direction is easiest is in some doubt.", "In meV per magnetic atom, the energy along [1 0.90 −0.98] less that along [−0.93 1 0.92] is made of +0.083 from spin–orbit coupling in second variation and +0.001 from the dipolar fields between the atoms (without a sample's shape). Half the change in each element's spin–orbit energy is Zr +0.007, Ti +0.045, Br +0.029. That splits what two elements cause together equally between them, and would add up to the first part if second order were exact.", "Orbital moments are means over a site's atoms, projected on orthogonalised (Löwdin) atomic orbitals, in second variation, and positive where parallel to the atom's spin.", "The dipolar part is summed over the spin density of the run without spin–orbit coupling. It leaves out each atom's field on itself, taking an atom to be all the points that lie nearest to it.", "In its projected form, r²SCAN sees the spin density only along the direction that is being tested, so a tilt of the spins away from that direction has no exchange field. Symmetry lets the spins cant when they lie along some of these directions. The projected form leaves out the energy of that canting, which can exceed the whole anisotropy, and reverse its sign. Second variation in the multicollinear form, which includes canting but can also give an ion a false anisotropy, above all one of spin ½, would make the whole energy along [1 0.90 −0.98] less that along [−0.93 1 0.92] −0.003 meV per magnetic atom, in place of +0.084, and [1 0.59 −0.98] the easiest direction.", "The finest k-mesh has 288 points, with a smearing of 0.05 eV. The directions are compared by their free energies at that smearing. The PAW data and the cutoff, of 396 eV, are the defaults of the DFT code.", "The anisotropy is for 0 K, and includes the dipolar energy. We haven't tested the orbital moments against measurements. The anisotropy belongs to the distorted crystal, and can be quite different in space group P-31m, with which the relaxation began.", "The remaining notes are on the crystal's structure and ground state.", "The crystal's relaxation began in space group P-31m with 8 atoms in the primitive cell, and didn't keep that symmetry.", "Its opposed Ti moments are equal, as in an antiferromagnet, and it counts as ferrimagnetic only because no symmetry relates their sites."]}, "run_times": {"this_property": ["r²SCAN single point, 2 runs (16 atoms, spin-polarised): 41 s (18 k-points) and 54 s (36 k-points) on 4 vCPUs (Intel Xeon).", "NumPy and SciPy, dipolar sum over the spin density: 16 s on 4 vCPUs (Intel Xeon).", "r²SCAN single point with force-theorem magnetic anisotropy, continued from the converged state, 2 runs (16 atoms, 36 k-points, 288-point k-mesh for the non-self-consistent bands, spin-polarised): 4.9 to 5.6 min each on 4 vCPUs (Intel Xeon).", "Together these used 49 vCPU-minutes."]}}